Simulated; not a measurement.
{"formula": "ScCu2In", "space_group": "Fm-3m", "property": "surface energy and work function", "of": {"face": "(1 0 0)", "terminations": ["ScIn, with 2 Cu at 1.59 Å beneath it as cut", "2 Cu, with ScIn at 1.59 Å beneath it as cut"]}, "method": {"name": "r²SCAN on a slab", "program": "dft", "known_error": "In our r²SCAN tests, work functions were 0.2 eV too low on average and up to 0.7 (37 faces of 16 crystals), and five elements' mean surface energies within 21% of measurement; compounds' are untested."}, "notes": ["The surface stress is rough: in our test on one face of a metal, it went from 0.8 to 1.9 N/m with the mesh and the thickness.", "The cut breaks 19.8 Cu–In (2.75 Å), 19.8 Sc–Cu (2.75 Å), 9.9 Cu–Cu (3.18 Å) and 9.9 Sc–In (3.18 Å) bonds per nm², for the two new faces together.", "The slab's two sides differ, so its energy and stress are their means, and any pair of numbers is in the order of the terminations.", "The slab is bare and stoichiometric. A learned potential (PET-OMat) chose its cut and starting positions, from which r²SCAN relaxed it, with its middle held. A reconstruction may have been missed, and no other thickness was tried."], "structure": {"cell": {"a": 6.362}, "sites": [["Sc", "4a", 0, 0, 0], ["Cu", "8c", 0.25, 0.25, 0.25], ["In", "4b", 0.5, 0.5, 0.5]], "relaxed_in": "r²SCAN", "starting_structure": "a measured one from the Crystallography Open Database", "slab": {"atoms": 20, "thickness_A": 15.9, "surface_cell": {"a": 4.5, "b": 4.5, "gamma": 90.0}}}, "values": {"mean_surface_energy_J_per_m2": 1.63, "work_function_eV": [3.89, 4.31], "mean_tensile_surface_stress_averaged_over_directions_N_per_m": 1.9, "outer_atoms_move_out_from_slab_middle_A": [{"Sc": 0.03, "In": 0.02}, {"Cu": -0.08}]}, "ground_state": {"method": "r²SCAN", "program": "dft", "energy_above_hull_meV_per_atom": 9, "magnetic_order": "none"}, "notes_on_the_results": {"notes": ["Another cut of this face gives 1.62 J/m²."]}, "run_times": {"this_property": ["The learned potential PET-OMat, first guess at the structure, which DFT may not use (4 atoms): 15 s on 4 vCPUs (AMD EPYC).", "The learned potential PET-OMat, screening and relaxations of candidate slabs, 3 runs (at most 112 atoms): from 24 s (1 face) to 89 s (8 faces) on 16 vCPUs (AMD EPYC), summing to 2.4 min.", "r²SCAN relaxation in a fixed cell, 5 runs (cell with vacuum): from 18 s (20 atoms, 81 k-points, 4 steps) to 86 s (32 atoms, 45 k-points, 5 steps) on 16 vCPUs (AMD EPYC), summing to 3.6 min.", "r²SCAN single point, 7 runs: from 19 s (16 atoms, 169 k-points, cell with vacuum) to 85 s (32 atoms, 91 k-points, cell with vacuum) on 16 vCPUs (AMD EPYC), summing to 4.8 min.", "r²SCAN single point, 3 runs (4 atoms): from 36 s (3,042 k-points) to 72 s (3,393 k-points) on 4 vCPUs (AMD EPYC), summing to 2.5 min.", "Together these used 3.1 vCPU-hours.", "These runs were for 5 cuts of its faces together."]}}